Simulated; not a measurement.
{"material": "amorphous HfO₂", "defect": "Br in place of O", "method": "These results are calculated by density functional theory, in the hybrid HSE06 unless a key names another functional. The film is modelled by 6 periodic cells, with no surface, which were chosen from 12 for a low energy and a wide gap. First the learned potential PET-MAD-S 1.6 quenched them from the melt at about 70 K/ps, with springs to keep hot anions from pairing. r²SCAN then aged each by keeping whichever of over 100 local disturbances lowered it, and r²SCAN+rVV10 relaxed it to zero stress. Plain r²SCAN then relaxed its atoms once more. Each site is a random O atom of a cell. The film only relaxes about the defect, and isn't melted or annealed with it, so an impurity that was there during growth may be bonded otherwise. Our plane-wave PAW DFT code relaxed each charge at fixed volume and spin, first in r²SCAN (500 eV) from distorted starts and from the neighbouring charges' structures, and then in HSE06 (450 eV) from the best of those, at Γ. Spin–orbit coupling and zero-point motion are left out. Charged cells have Kumagai and Oba's correction, and vertical levels that of Gake et al., both in our own code, with the film's dielectric constants from perturbation theory in r²SCAN, at Γ in one to three of its cells.", "known_error": "In our tests, mostly on vacancies, H and main-group guests in oxides and nitrides, a site's thermodynamic level in HSE06 moved by 0.05 eV in VASP at the same structures (root mean square), by 0.2 in a cell four times as large, and by 0.2 with 60% more starts, which moved a mean of six sites by 0.1. Most hardly moved, and a few by 1 eV or more. Those starts moved HSE06's vertical levels by 0.4 eV, and formation energies in both HSE06 and r²SCAN by 0.2, apart from two sites in Si₃N₄. Where we compared them, HSE06's gaps of such cells lay from about 1.5 eV under measured ones (SiO₂ and AlN) to about 1 over (Nb₂O₅), so whether a level near an edge is in a real film's gap isn't settled.", "check_against_measurements": "In HSE06, eleven vertical levels in amorphous oxides were 0.9 eV from measured absorption, photoemission and detrapping energies (root mean square), which misses our bar of 0.6, though an absorption also has the attraction that these leave out. The error in a change was 1.2 eV, against 2.1 for predicting none. HSE06's thermodynamic levels in two silicate glasses failed against redox potentials in melts: under 80% of pairs were in order, and changes were worse than predicting none. A melt compensates each charge and these cells don't, and the errors follow the defect's charge, by about 1 eV for each unit.", "warnings": [], "definitions": "A level is the Fermi level at which two relaxed charges are equal in energy, whatever barrier lies between them. A vertical level keeps the atoms of its first charge, and has no attraction between electron and hole. Each method's edges are its own highest filled and lowest empty levels of the same cell with nothing added. They can be tail states, and they and the film's own traps can lie on the miscoordinated atoms that a fast quench leaves. U is the level at which a charge gains an electron less that at which it loses one. It is given only at sites where every carrier is on or beside the defect, so its mean needn't be the difference of the mean levels. A carrier counts as spread if under about half of it lies in a sphere of 15 atoms' volume. So small a cell can't hold a shallow, hydrogen-like state. A state with no unpaired electron is spin-restricted. Each method has its own state of each charge, which is the lowest that it found, except that one with a spread carrier has to be 0.7 eV lower to count, and one with a carrier trapped elsewhere 0.5 eV. Charges that weren't tried can be lower, as the film itself can trap further carriers. A bond is any contact within 0.45 Å of the covalent radii's sum that no third atom bridges at over 80°. Formation energies have the Fermi level at the method's own valence edge, and exchange atoms with solid Br₂ and O₂ molecules. They leave out what the glass itself gained, where undoing the defect shows a gain.", "charges_tried": ["+1", "0", "−1"], "sites": 6, "levels": [{"charges": "+1/0", "above_valence_edge_in_hse06_ev": {"mean": 4.58, "standard_deviation": 0.22, "sites": 6}, "below_conduction_edge_in_hse06_ev": {"mean": 1.03, "standard_deviation": 0.2, "sites": 6}, "above_valence_edge_by_site_in_hse06_ev": [4.56, 4.21, 4.55, 4.73, 4.6, 4.86], "above_valence_edge_where_all_carriers_are_on_or_beside_the_defect_in_hse06_ev": {"mean": 4.86, "sites": 1}, "above_valence_edge_in_r2scan_ev": {"mean": 3.74, "standard_deviation": 0.21, "sites": 6}, "notes_on_hse06": ["At 5 of the 6 sites a carrier lies mainly on the film's atoms beyond the defect's first neighbours at charge 0, in a trap that the film has anyway or that the defect made.", "At 1 of the 6 sites the spin changes on the atoms beside the Br, and hardly on the Br itself."]}, {"charges": "0/−1", "above_valence_edge_in_hse06_ev": {"mean": 4.55, "standard_deviation": 0.39, "sites": 6}, "below_conduction_edge_in_hse06_ev": {"mean": 1.06, "standard_deviation": 0.38, "sites": 6}, "above_valence_edge_by_site_in_hse06_ev": [4.24, 4.32, 5.02, 5.08, 4.34, 4.33], "above_valence_edge_in_r2scan_ev": {"mean": 3.77, "standard_deviation": 0.38, "sites": 6}, "notes_on_hse06": ["At 5 of the 6 sites a carrier lies mainly on the film's atoms beyond the defect's first neighbours at charge 0 and −1, in a trap that the film has anyway or that the defect made.", "At 1 of the 6 sites a carrier lies mainly on the film's atoms beyond the defect's first neighbours at charge −1, in a trap that the film has anyway or that the defect made."]}, {"charges": "+1/−1", "above_valence_edge_in_hse06_ev": {"mean": 4.57, "standard_deviation": 0.24, "sites": 6}, "below_conduction_edge_in_hse06_ev": {"mean": 1.05, "standard_deviation": 0.23, "sites": 6}, "above_valence_edge_by_site_in_hse06_ev": [4.4, 4.27, 4.78, 4.9, 4.47, 4.6], "above_valence_edge_in_r2scan_ev": {"mean": 3.76, "standard_deviation": 0.23, "sites": 6}, "notes_on_hse06": ["At all 6 sites a carrier lies mainly on the film's atoms beyond the defect's first neighbours at charge −1, in a trap that the film has anyway or that the defect made."]}], "vertical_levels": [{"from_charge": "0", "to_charge": "+1", "above_valence_edge_in_hse06_ev": {"mean": 3.69, "sites": 1}, "below_conduction_edge_in_hse06_ev": {"mean": 1.92, "sites": 1}, "above_valence_edge_by_site_in_hse06_ev": [null, null, null, null, null, 3.69], "notes_on_hse06": ["At 5 of the 6 sites there is no value, as a carrier lay away from the defect, the orbital nearest the gap wasn't the defect's, the changed state wasn't found on it, or a calculation failed. The mean leaves such sites out."]}, {"from_charge": "0", "to_charge": "−1", "above_valence_edge_in_hse06_ev": {"mean": 5.75, "sites": 1}, "below_conduction_edge_in_hse06_ev": {"mean": -0.14, "sites": 1}, "above_valence_edge_by_site_in_hse06_ev": [null, null, null, null, null, 5.75], "notes_on_hse06": ["At 5 of the 6 sites there is no value, as a carrier lay away from the defect, the orbital nearest the gap wasn't the defect's, the changed state wasn't found on it, or a calculation failed. The mean leaves such sites out.", "At 1 of the 6 sites it lies within the conduction band."]}], "states_in_hse06": [{"charge": "+1", "sites_where_it_is_the_lowest_of_the_charges_tried_somewhere_in_the_gap": 6, "sites_by_unpaired_electrons": {"0": 6}, "bonds_of_the_added_Br": {"Hf": {"mean_number": 3.5, "mean_length_angstrom": 2.79}}, "formation_energy_in_r2scan_ev": {"mean": 2.19, "standard_deviation": 1.31, "sites": 6}}, {"charge": "0", "sites_by_where_its_carriers_lie": {"some trapped elsewhere in the film": 5, "on or beside the defect": 1}, "sites_where_it_is_the_lowest_of_the_charges_tried_somewhere_in_the_gap": 3, "sites_by_unpaired_electrons": {"1": 6}, "sites_by_element_with_most_spin": {"Hf": 6}, "the_guests_spin_and_bonds_are_of": "the 1 of these sites with no carrier elsewhere", "spin_on_the_added_Br_where_the_state_has_unpaired_electrons": {"mean": 0.07, "sites": 1}, "bonds_of_the_added_Br": {"Hf": {"mean_number": 5.0, "mean_length_angstrom": 2.82}}, "formation_energy_in_r2scan_ev": {"mean": 5.93, "standard_deviation": 1.23, "sites": 6}}, {"charge": "−1", "sites_by_where_its_carriers_lie": {"some trapped elsewhere in the film": 6}, "sites_where_it_is_the_lowest_of_the_charges_tried_somewhere_in_the_gap": 6, "sites_by_unpaired_electrons": {"0": 6}, "bonds_of_the_added_Br": {"Hf": {"mean_number": 3.5, "mean_length_angstrom": 2.81}}, "formation_energy_in_r2scan_ev": {"mean": 9.7, "standard_deviation": 0.86, "sites": 6}}], "film": {"cells": 6, "atoms_in_a_cell": {"Hf": 36, "O": 72}, "atoms_of_all_its_cells_by_number_of_bonds_in_r2scan": {"Hf": {"5": 4, "6": 77, "7": 113, "8": 20, "9": 2}, "O": {"2": 9, "3": 265, "4": 152, "5": 6}}, "density_in_r2scan_rvv10_g_per_cm3": 9.64, "static_dielectric_constant_in_r2scan": 19.14, "electronic_dielectric_constant_in_r2scan": 4.52, "gap_in_hse06_ev": 5.62, "gap_in_r2scan_ev": 4.49, "cells_found_to_trap_one_hole_stably_with_nothing_added_in_hse06": "6 of 6", "level_of_that_hole_above_valence_edge_in_hse06_ev": {"mean": 1.0, "standard_deviation": 0.14, "sites": 6}, "cells_found_to_trap_one_electron_stably_with_nothing_added_in_hse06": "5 of 5", "level_of_that_electron_above_valence_edge_in_hse06_ev": {"mean": 5.04, "standard_deviation": 0.13, "sites": 5}}, "run_times": ["a batch of r²SCAN relaxations in our DFT code, 92 runs (108 atoms): 16 to 878 s each on 16 vCPUs (AMD EPYC).", "a batch of HSE06 relaxations in our DFT code, 33 runs (2 to 108 atoms): 22 to 1,631 s each on 16 vCPUs (AMD EPYC).", "a batch of HSE06 single points in our DFT code, 2 runs (108 atoms): 111 to 183 s each on 16 vCPUs (AMD EPYC)."]}